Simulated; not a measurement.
{"formula": "Ba(ClO3)2·H2O", "space_group": "C2/c", "property": "elastic stiffness", "method": {"name": "r²SCAN, from the stresses under strains of about 1% with the atoms relaxed, at 0 K", "program": "dft", "known_error": "In our tests of r²SCAN on semiconductors and insulators without moments, the bulk modulus was typically 6% from the measured one (167 crystals), and the shear modulus 4%, mostly too high (57)."}, "notes": ["The constants are the independent ones, in Voigt's notation, with x along a and y in the plane of a and b.", "The first three moduli are a polycrystal's, as Hill's means of Reuss's and Voigt's bounds, and they give the sound speeds and the Debye temperature. The hydrostatic bulk modulus is a single crystal's, in the limit of zero pressure. The minimum conductivity is Cahill's estimate of what vibrations alone would carry in the same solid fully disordered, at high temperature, and isn't the crystal's.", "An elastically stable crystal can still have unstable vibrations.", "The remaining notes are on the crystal's structure and ground state.", "The gap in r²SCAN is typically 20 to 30% too narrow, by our tests."], "structure": {"cell": {"a": 12.572, "b": 7.858, "c": 8.922, "beta": 131.6}, "sites": [["Ba", "4e", 0, 0.1441, 0.25], ["H", "8f", 0.0419, 0.2715, 0.8651], ["Cl", "8f", 0.1953, 0.4755, 0.6928], ["O", "4e", 0, 0.8008, 0.25], ["O", "8f", 0.1153, 0.3605, 0.1191], ["O", "8f", 0.1523, 0.0174, 0.6364], ["O", "8f", 0.191, 0.4106, 0.5306]], "relaxed_in": "r²SCAN", "starting_structure": "a measured one from the Crystallography Open Database"}, "values": {"bulk_modulus_GPa": 35.1, "shear_modulus_GPa": 15.0, "young_modulus_GPa": 39.3, "poisson_ratio": 0.31, "elastically_stable": true, "elastic_constants_GPa": {"C11": 53.8, "C12": 25.8, "C13": 22.4, "C22": 42.5, "C23": 26.8, "C33": 76.3, "C44": 20.8, "C55": 14.3, "C66": 12.6, "C15": 3.2, "C25": -2.6, "C35": 2.2, "C46": -3.6}, "density_g_per_cm3": 3.25, "hydrostatic_bulk_modulus_GPa": 34.3, "bulk_modulus_bounds_GPa": [34.3, 35.8], "shear_modulus_bounds_GPa": [13.9, 16.0], "universal_anisotropy_index": 0.82, "bulk_over_shear_modulus": 2.34, "young_moduli_along_x_y_z_GPa": [36.1, 24.9, 57.7], "linear_compressibilities_along_x_y_z_per_TPa": [9.5, 14.4, 5.26], "longitudinal_sound_speed_km_per_s": 4.12, "transverse_sound_speed_km_per_s": 2.15, "mean_sound_speed_km_per_s": 2.4, "debye_temperature_K": 299, "minimum_lattice_thermal_conductivity_W_per_m_K": 0.82}, "measured": ["Measured: density 3.179 g/cm³ (listed as specific gravity).", "Measured: density 3.179 g/cm³ (monoclinic, 298 K).", "Measured: density 3.18 g/cm³ (monoclinic, 298 K)."], "ground_state": {"method": "r²SCAN", "program": "dft", "energy_above_hull_meV_per_atom": 97, "magnetic_order": "none"}, "run_times": {"this_property": ["r²SCAN relaxation in a fixed cell for the elastic constants, 9 runs (24 atoms, 60 k-points): from 35 s (5 steps) to 2.1 min (9 steps) on 4 vCPUs (Intel Xeon), summing to 13 min."]}}